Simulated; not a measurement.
{"formula": "ErCuSb2", "space_group": "P4/nmm", "property": "Mössbauer parameters", "of": {"nucleus": "121Sb"}, "method": {"name": "r²SCAN", "program": "our DFT code", "known_error": "In our tests its isomer shifts missed 16 measured ones by 0.5 mm/s on average, and its quadrupole couplings missed 83 measured ones of various elements, three of them Sb's, by 10% in the median."}, "notes": ["The parameters are for atoms at rest. Velocities are for the γ ray of 37.13 keV. The coupling is eQVzz, for the ground level's tabulated quadrupole moment Q of −543 mb (Stone, IAEA, INDC(NDS)-0833, 2021). A site's number counts its element's sites in the structure's order.", "The isomer shift is against InSb, from the density at the nucleus by a straight line that is fitted to the measured shifts of 16 sites. In our tests that line put InSb itself at +0.47 mm/s, and not at zero. How well it ranks similar crystals hasn't been tested. Any hyperfine field from the 4f moments of Er is left out.", "Spin–orbit coupling is left out, which can move the gradients at and beside Sb. In our tests it moved some heavy elements' by next to nothing, and Bi's in Bi₂Se₃ by over half.", "The remaining notes are on the crystal's structure and ground state.", "Er is calculated as trivalent, with its 4f electrons held in the core, so their moment and levels are left out. Its PAW file is pslibrary's, regenerated with an added f projector that was set by agreement with VASP.", "The ground state's values with spin–orbit coupling are our DFT code's without it, plus the changes that VASP finds in r²SCAN, since our DFT code can't add it with our PAW files that hold 4f electrons in the core."], "structure": {"origin_choice": 2, "cell": {"a": 4.236, "c": 9.958}, "sites": [["Er", "2c", 0.25, 0.25, 0.2519], ["Cu", "2a", 0.75, 0.25, 0], ["Sb", "2b", 0.75, 0.25, 0.5], ["Sb", "2c", 0.25, 0.25, 0.8394]], "relaxed_in": "r²SCAN", "starting_structure": "a calculated one from the Materials Project"}, "values": {"sites": {"Sb1": {"isomer_shift_mm_per_s": -1.11, "quadrupole_coupling_mm_per_s": 14.49, "Vzz_1e21_V_per_m2": -33.1, "asymmetry": 0, "Vzz_axis": "along c"}, "Sb2": {"isomer_shift_mm_per_s": 1.51, "quadrupole_coupling_mm_per_s": -2.33, "Vzz_1e21_V_per_m2": 5.31, "asymmetry": 0, "Vzz_axis": "along c"}}, "mean_isomer_shift_mm_per_s": 0.2}, "ground_state": {"method": "r²SCAN", "program": "our DFT code", "energy_above_hull_meV_per_atom": 9, "magnetic_order_without_4f_moments": "none"}, "notes_on_the_results": {"notes": ["By Löwdin's projections, Sb1's valence shell holds 1.65 s and 3.40 p electrons, of which the p orbital along the axis of Vzz holds 1.38 electrons, and the two across it 1.01 each on average; Sb2's valence shell holds 1.56 s and 3.98 p electrons, of which the p orbital along the axis of Vzz holds 1.32 electrons, and the two across it 1.33 each on average. These counts move charge from anions to cations, so they compare only between sites with like neighbours, and to about 0.03 electron. In our tests such counts followed large changes of a gradient, but not always those of about 10%. In a few test crystals an s electron was worth about −19 mm/s of shift, and a p electron +1.", "The remaining notes are on the crystal's structure and ground state.", "An estimate puts this formula's other structure higher. It rests on a stored DFT result in VASP's r²SCAN, shifted by a fit to the scale of our DFT code's r²SCAN. Only the shift depends on a structure that a learned potential relaxed."]}, "run_times": {"this_property": ["Our DFT code, r²SCAN single point with electric field gradients (8 atoms, 2,250 k-points): 15 s on 16 vCPUs (AMD EPYC).", "Our DFT code, r²SCAN single point with electric field gradients (8 atoms, 1,024 k-points): 28 s on 4 vCPUs (AMD EPYC).", "Our DFT code, r²SCAN single point (8 atoms, 486 k-points): 30 s on 4 vCPUs (AMD EPYC).", "Together these used 7.9 vCPU-minutes."]}}